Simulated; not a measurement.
{"formula": "NbVO4", "space_group": "C2/m", "property": "electronic permittivity and Born charges", "method": {"name": "HSE06 perturbation theory, with the ions held, on the structure from r²SCAN+U (U = 1 eV on V), in its magnetic order and averaged over that order's domains", "program": "dft", "known_error": "In our tests of HSE06 on 15 magnetic insulators, beside four in which it gave no value or didn't finish, the electronic permittivity was typically 6% from the measured one, and no crystal's mean error was much over 10%, except in two compounds of Eu, whose values were 20 and 51% too high."}, "notes": ["The indices and the reflectance, at normal incidence, hold well below the gap and above the vibrations, and the polarisability is by Clausius and Mossotti's relation. A single permittivity is a mean over directions, and the single index and the reflectance follow from the mean electronic permittivity. The principal indices are listed lowest first, and the birefringence is their spread.", "Tensors have x along a and y in the plane of a and b, and a Born tensor is that of the atom at its site's listed position, with a row for each direction of the field. An element's sites are numbered in the structure's order.", "The structure's stability wasn't tested in HSE06.", "The remaining notes are on the crystal's structure and ground state.", "In our tests on oxides, the gap in r²SCAN with a U missed measured ones by 0.5 eV on average, and was about as often too wide as too narrow.", "r²SCAN+U can choose the wrong magnetic order, or give one to a crystal that really has none."], "caution": "Some of these results are doubtful; see the notes after them.", "structure": {"cell": {"a": 12.576, "b": 3.825, "c": 6.707, "beta": 107.75}, "sites": [["Nb", "4i", 0.1028, 0, 0.229], ["V", "4i", 0.1998, 0, 0.812], ["O", "4i", 0.0537, 0, 0.8631], ["O", "4i", 0.1398, 0, 0.5104], ["O", "4i", 0.2559, 0, 0.1423], ["O", "4i", 0.3646, 0, 0.7974]], "relaxed_in": "r²SCAN+U (U = 1 eV on V)", "starting_structure": "a calculated one from the Alexandria database"}, "values": {"electronic_permittivity": 4.6, "refractive_index": 2.15, "principal_refractive_indices": [2.105, 2.142, 2.189], "birefringence": 0.084, "reflectance_below_the_gap": 0.133, "electronic_polarisability_Å3_per_formula_unit": 10.0, "electronic_permittivity_tensor": [[4.43, 0, 0.02], [0, 4.59, 0], [0.02, 0, 4.79]], "born_charges_e": [{"site": "Nb", "mean": 6.2, "tensor": [[5.44, 0, 0.69], [0, 7.03, 0], [0.37, 0, 6.12]]}, {"site": "V", "mean": 4.02, "tensor": [[4.04, 0, -0.4], [0, 3.85, 0], [-0.25, 0, 4.15]]}, {"site": "O1", "mean": -2.57, "tensor": [[-4.39, 0, -0.65], [0, -0.97, 0], [-0.55, 0, -2.35]]}, {"site": "O2", "mean": -2.22, "tensor": [[-0.78, 0, 0], [0, -1.06, 0], [0.08, 0, -4.82]]}, {"site": "O3", "mean": -2.62, "tensor": [[-2.29, 0, 0.23], [0, -3.46, 0], [0.29, 0, -2.11]]}, {"site": "O4", "mean": -2.81, "tensor": [[-2.02, 0, 0.13], [0, -5.39, 0], [0.06, 0, -1.01]]}]}, "ground_state": {"method": "r²SCAN+U", "program": "dft", "energy_above_hull_meV_per_atom": 0, "magnetic_order": "antiferromagnetic"}, "notes_on_the_results": {"notes": ["Where the gap without exact exchange is narrow or closed, as it is here, HSE06's electronic permittivity can be far off."]}, "run_times": {"this_property": ["HSE06 single point (24 atoms, 18 k-points, spin-polarised): 5.1 min on 16 vCPUs (Intel Xeon).", "HSE06 DFPT permittivity and Born charges with their ground state (24 atoms, 18 k-points, further k-points of its own for the field's response, spin-polarised): 6.3 min on 32 vCPUs (Intel Xeon).", "Together these used 4.7 vCPU-hours."]}}